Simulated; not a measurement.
{"formula": "VPd3", "space_group": "P6_3/mmc", "property": "magnetocrystalline anisotropy and orbital moments", "method": {"name": "r²SCAN with spin–orbit coupling, in the projected form, by second variation, summed by tetrahedra", "program": "dft", "known_error": "On 20 ferromagnetic metals in our tests, given their measured structures and orders, it had the measured easy direction for 16 and the anisotropy constant within a factor of two for 10, but another order can reverse its sign. r²SCAN has no unique form for spins that can tilt. On 60 random magnets with small cells, in the DFT code but with smearing, older PAW data and coarser k-meshes, the spin–orbit part in its multicollinear form, which we trust less, differed from the projected form's by a median of 21%, and had the other sign for 6. In the projected form, second variation came within 10% of self-consistent runs for 56 of the 58 of those that had both."}, "notes": ["In the calculated order, spins are opposed in all of the V–V pairs at 3.87 Å and in none at 4.48 Å. The real crystal's pattern can be another.", "The anisotropy is for 0 K, and includes the dipolar energy. We haven't tested the orbital moments against measurements.", "The remaining notes are on the crystal's structure and ground state.", "r²SCAN can give a metal moments that are too large, or that the real one lacks, and can choose the wrong order."], "structure": {"cell": {"a": 5.474, "c": 4.478}, "sites": [["V", "2c", "1/3", "2/3", 0.25], ["Pd", "6h", 0.8313, 0.6626, 0.25]], "relaxed_in": "r²SCAN", "starting_structure": "a calculated one from the Materials Project"}, "values": {"anisotropy_constant_MJ_per_m3": 0.57, "anisotropy_energy_meV_per_magnetic_atom": 0.21, "easy_axis": "c", "direction_is_clear_of_the_k_point_error": true, "orbital_moments_μB": {"spins along c": {"V": 0.009}, "spins along a": {"V": 0.011}}}, "ground_state": {"method": "r²SCAN", "program": "dft", "energy_above_hull_meV_per_atom": 0, "magnetic_order": "antiferromagnetic"}, "notes_on_the_results": {"notes": ["Spin–orbit coupling is added to the collinear state by second variation. In r²SCAN the spin moments within atomic spheres are V ±1.68 μB.", "The easy axis is c. Spins at right angles to it, along a, cost 0.205 meV per magnetic atom more, so K = 0.57 MJ/m³, to within about 0.10 from the k-points and how they are summed.", "In meV per magnetic atom, the energy along a less that along c is made of +0.130 from spin–orbit coupling in second variation with smearing, +0.074 from removing the smearing and +0.001 from the dipolar fields between the atoms (without a sample's shape). Half the change in each element's spin–orbit energy is V −0.054, Pd +0.192. That splits what two elements cause together equally between them, and would add up to the first part if second order were exact. The shares leave out what removing the smearing adds, so they are at best a rough guide to which element causes the anisotropy.", "Orbital moments are means over a site's atoms, projected on orthogonalised (Löwdin) atomic orbitals, in second variation, and positive where parallel to the atom's spin.", "The dipolar part is summed over the spin density of the run without spin–orbit coupling. It leaves out each atom's field on itself, taking an atom to be all the points that lie nearest to it.", "In its projected form, r²SCAN sees the spin density only along the direction that is being tested, so a tilt of the spins away from that direction has no exchange field.", "The finest k-mesh has 11,907 points. The directions' energies are summed on it by tetrahedra, which have no smearing but converge more slowly with the k-mesh. The density, the spin and orbital moments and the elements' shares have a Gaussian smearing of 0.1 eV. The PAW data and the cutoff, of 429 eV, are the defaults of the DFT code."]}, "run_times": {"this_property": ["r²SCAN single point (8 atoms, 441 k-points, spin-polarised): 12 s on 4 vCPUs (Intel Xeon).", "NumPy and SciPy, dipolar sum over the spin density: 2 s on 4 vCPUs (Intel Xeon).", "r²SCAN single point with force-theorem magnetic anisotropy, continued from the converged state, 2 runs (8 atoms, 441 k-points, spin-polarised): 2.1 min (3,528-point k-mesh for the non-self-consistent bands) and 4.7 min (11,907-point k-mesh for the non-self-consistent bands) on 4 vCPUs (Intel Xeon).", "Together these used 28 vCPU-minutes."]}}